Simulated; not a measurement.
{"formula": "NdCu4Al8", "space_group": "I4/mmm", "property": "surface energy and work function", "of": {"face": "(1 1 0)", "terminations": ["2 Al, with 2 Al at 0.79 Å and 2 Cu at 1.73 Å beneath it as cut", "NdCu2, with 2 Al at 1.38 Å beneath it as cut"]}, "method": {"name": "r²SCAN on a slab", "program": "our DFT code", "known_error": "In our r²SCAN tests, work functions were 0.2 eV too low on average and up to 0.7 (37 faces of 16 crystals), and five elements' mean surface energies within 21% of measurement; compounds' are untested."}, "notes": ["The surface stress is rough: in our test on one face of a metal, it went from 0.8 to 1.9 N/m with the mesh and the thickness.", "The cut breaks 25.1 Cu–Al (2.56 to 2.69 Å), 18.8 Nd–Al (3.07 to 3.22 Å), 6.3 Al–Al (2.75 Å) and 6.3 Nd–Cu (3.36 Å) bonds per nm², for the two new faces together.", "The slab's two sides differ, so its energy and stress are their means, and any pair of numbers is in the order of the terminations.", "The slab is bare and stoichiometric. A learned potential (PET-OMat) chose its cut and starting positions, from which r²SCAN relaxed it, with its middle held. A reconstruction may have been missed, and no other thickness was tried.", "The remaining notes are on the crystal's structure and ground state.", "Nd is calculated as trivalent, with its 4f electrons held in the core, so their moment and levels are left out. Its PAW file is pslibrary's, regenerated with an added f projector that was set by agreement with VASP."], "structure": {"cell": {"a": 8.794, "c": 5.126}, "sites": [["Nd", "2a", 0, 0, 0], ["Cu", "8f", 0.25, 0.25, 0.25], ["Al", "8i", 0.3493, 0, 0], ["Al", "8j", 0.2785, 0.5, 0]], "relaxed_in": "r²SCAN", "starting_structure": "a calculated one from the Materials Project", "slab": {"atoms": 26, "thickness_A": 12.4, "surface_cell": {"a": 5.13, "b": 6.73, "gamma": 67.6}}}, "values": {"mean_surface_energy_J_per_m2": 1.41, "work_function_eV": [4.42, 3.14], "mean_tensile_surface_stress_averaged_over_directions_N_per_m": 1.8, "outer_atoms_move_out_from_slab_middle_A": [{"Al": 0.02}, {"Cu": -0.23, "Nd": -0.01}]}, "ground_state": {"method": "r²SCAN", "program": "our DFT code", "energy_above_hull_meV_per_atom": 0, "magnetic_order_without_4f_moments": "none"}, "notes_on_the_results": {"notes": ["Another cut of this face gives 1.42 J/m²."]}, "run_times": {"this_property": ["The learned potential PET-OMat, first guess at the structure, which DFT may not use (13 atoms): 13 s on 4 vCPUs (AMD EPYC).", "The learned potential PET-OMat, screening and relaxations of candidate slabs, 3 runs (at most 112 atoms): from 52 s (1 face) to 4.0 min (12 faces) on 16 vCPUs, summing to 6.0 min.", "Our DFT code, r²SCAN relaxation in a fixed cell (39 atoms, 40 k-points, cell with vacuum, 5 steps): 7.6 min on 4 vCPUs (AMD EPYC 7R43).", "Our DFT code, r²SCAN relaxation in a fixed cell (78 atoms, 20 k-points, cell with vacuum, 7 steps): 10 s on one H100 GPU.", "Our DFT code, r²SCAN relaxation in a fixed cell, 4 runs (cell with vacuum): from 31 s (39 atoms, 36 k-points, 4 steps) to 2.4 min (78 atoms, 18 k-points, 6 steps) on 16 vCPUs, summing to 4.3 min.", "Our DFT code, r²SCAN single point, 4 runs: from 42 s (13 atoms, 11×11×11 k-mesh) to 5.5 min (39 atoms, 77 k-points, cell with vacuum) on 4 vCPUs (Intel Xeon), summing to 12 min.", "Our DFT code, r²SCAN single point, 7 runs: from 22 s (26 atoms, 121 k-points, cell with vacuum) to 5.8 min (78 atoms, 42 k-points, cell with vacuum) on 16 vCPUs, summing to 14 min.", "Our DFT code, r²SCAN single point (26 atoms, 630 k-points): 6 s on one H100 GPU.", "Together these used 7.8 vCPU-hours and 16 s of an H100.", "These runs were for 6 cuts of its faces together."]}}